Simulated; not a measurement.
{"formula": "LiInZrS4", "space_group": "Imma", "property": "effective masses", "method": {"name": "r²SCAN without spin–orbit coupling or phonons, as the bare bands' conductivity masses, averaged over each edge's carriers at 300 K", "program": "The DFT code and BoltzTraP2 26.3.1", "known_error": "In our tests against HSE06 with spin–orbit coupling, r²SCAN's mean masses were 8% off for the electrons of 12 semiconductors and 13% off for the holes of nine, which were mostly too light."}, "notes": ["A carrier's mass is the harmonic mean over directions.", "The distance to the next band is the least at one k-point, among the states within 0.1 eV of the edge.", "Coordinates of k are in the reciprocal axes of the conventional cell.", "The remaining notes are on the crystal's structure and ground state.", "The gap in r²SCAN is typically 20 to 30% too narrow, by our tests."], "structure": {"cell": {"a": 7.483, "b": 7.553, "c": 10.925}, "sites": [["Li", "4e", 0, 0.25, 0.6202], ["In", "4a", 0, 0, 0], ["Zr", "4c", 0.25, 0.25, 0.25], ["S", "8h", 0, 0.0161, 0.2498], ["S", "8i", 0.2371, 0.25, 0.0121]], "relaxed_in": "r²SCAN", "starting_structure": "a calculated one from the Alexandria database"}, "values": {"electron_mass_mₑ": 0.51, "electron_masses_by_direction_mₑ": {"along b": 0.5, "along c": 0.52, "along a": 0.52}, "electron_density_of_states_mass_mₑ": 0.46, "effective_density_of_conduction_states_at_300_K_per_cm3": 7.9e+18, "conduction_bottom_at": "Γ", "distance_to_the_next_conduction_band_eV": 0.18, "hole_mass_mₑ": 1.1, "hole_masses_by_direction_mₑ": {"along a": 0.5, "along b": 1.9, "along c": 4.9}, "hole_density_of_states_mass_mₑ": 5.1, "effective_density_of_valence_states_at_300_K_per_cm3": 2.9e+20, "valence_top_at": "zone-boundary point k = (0, 0, 1)", "distance_to_the_next_valence_band_eV": 0.0}, "ground_state": {"method": "r²SCAN", "program": "dft", "energy_above_hull_meV_per_atom": 26, "magnetic_order": "none"}, "run_times": {"this_property": ["r²SCAN single point with band energies, 2 runs (14 atoms, 3×3×3 k-mesh): 8 s (bands at 1 k-point) and 14 s (bands at 40 k-points) on 4 vCPUs (Intel Xeon).", "r²SCAN single point with band energies, 5 runs (14 atoms, 3×3×3 k-mesh): from 17 s (bands at 249 k-points) to 28 s (bands at 320 k-points) on 16 vCPUs (Intel Xeon), summing to 98 s.", "BoltzTraP2, band interpolation and Boltzmann transport (14 atoms, 10 bands, 764 irreducible k-points): 21 s on 4 vCPUs (AMD EPYC).", "Together these used 29 vCPU-minutes."]}}